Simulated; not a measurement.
{"formula": "MoNiRu", "space_group": "P2_1/m", "property": "plasma frequency and Fermi velocity", "method": {"name": "r²SCAN", "program": "The DFT code and BoltzTraP2 26.3.1", "known_error": "In our tests on 28 metals, its plasma frequencies missed the measured ones by 13% in the median and were mostly too high, most of all in the magnets Fe and FeSn, at 1.7 and 2.6 times the measured."}, "notes": ["BoltzTraP2 interpolated the bands from 5697 irreducible k-points. The sums over the Fermi surface are at 300 K, without spin–orbit coupling. The plasma frequency is Drude's, unscreened. All electrons are taken to have one mean free path λ, which isn't calculated. Correlations that make electrons heavier are left out."], "structure": {"cell": {"a": 4.604, "b": 4.241, "c": 4.634, "beta": 119.1}, "sites": [["Mo", "2e", 0.177, 0.25, 0.182], ["Ni", "2e", 0.4926, 0.25, 0.8471], ["Ru", "2e", 0.8189, 0.25, 0.4887]], "relaxed_in": "r²SCAN", "starting_structure": "a calculated one from the Alexandria database"}, "values": {"plasma_frequency_eV": 4.09, "rms_fermi_velocity_1e5_m_per_s": 3.25, "resistivity_times_mean_free_path_1e-16_ohm_m2": 10.7, "lowest_plasma_frequency_eV": 3.73, "highest_plasma_frequency_eV": 4.45, "resistivity_times_mean_free_path_along_best_axis_1e-16_ohm_m2": 9.86, "resistivity_times_mean_free_path_along_worst_axis_1e-16_ohm_m2": 11.8}, "ground_state": {"method": "r²SCAN", "program": "dft", "energy_above_hull_meV_per_atom": 22, "magnetic_order": "none"}, "notes_on_the_results": {"notes": ["The plasma frequency is 4.45 eV along b, 4.05 at 5° from the normal to the ab plane and 3.73 at 5° from a, with a root mean square of 4.09. On their own k-mesh, these sums have 0.80 states per eV and atom at the Fermi level.", "The resistivity times λ is 9.86 × 10⁻¹⁶ Ω m² along b, 10.6 at 17° from the normal to the ab plane and 11.8 at 17° from a, with a harmonic mean of 10.7."]}, "run_times": {"this_property": ["r²SCAN single point with band energies (6 atoms, 588 k-points, bands at 279 k-points): 27 s on 4 vCPUs (AMD EPYC).", "r²SCAN single point with band energies, 10 runs (6 atoms, 588 k-points): from 7 s (bands at 320 k-points) to 21 s (bands at 1,424 k-points) on 16 vCPUs (AMD EPYC), summing to 2.2 min.", "BoltzTraP2, band interpolation and Boltzmann transport, 3 runs (6 atoms): from 4 s (4 bands, 279 irreducible k-points) to 23 s (5 bands, 1,936 irreducible k-points) on 4 vCPUs (AMD EPYC), summing to 33 s.", "BoltzTraP2, band interpolation and Boltzmann transport (6 atoms, 5 bands, 5,697 irreducible k-points): 92 s on 32 vCPUs (AMD EPYC).", "Together these used 89 vCPU-minutes."]}}